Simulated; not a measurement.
{"formula": "C8H16Au2N8Zn", "space_group": "C2/m", "property": "effective masses", "method": {"name": "r²SCAN+rVV10 without spin–orbit coupling or phonons, as the bare bands' conductivity masses, averaged over each edge's carriers at 300 K", "program": "The DFT code and BoltzTraP2 26.3.1", "known_error": "In our tests against HSE06 with spin–orbit coupling, r²SCAN's mean masses were 8% off for the electrons of 12 semiconductors and 13% off for the holes of nine, which were mostly too light."}, "notes": ["A carrier's mass is the harmonic mean over directions.", "The distance to the next band is the least at one k-point, among the states within 0.1 eV of the edge.", "Spin–orbit coupling on its heavy atoms can change the masses markedly.", "The remaining notes are on the crystal's structure and ground state.", "The gap in r²SCAN+rVV10 is typically 20 to 30% too narrow, by our tests.", "With spin–orbit coupling a gap in r²SCAN+rVV10 is usually too narrow, so it needn't be nearer the real one than the gap without."], "structure": {"cell": {"a": 10.383, "b": 13.021, "c": 6.194, "beta": 121.41}, "sites": [["Zn", "2a", 0, 0, 0], ["Au", "2b", 0, 0.5, 0], ["Au", "2d", 0, 0.5, 0.5], ["C", "4h", 0, 0.3479, 0.5], ["C", "4i", 0.2842, 0, 0.8949], ["C", "8j", 0.0847, 0.2156, 0.0929], ["N", "4h", 0, 0.2587, 0.5], ["N", "4i", 0.1615, 0, 0.8541], ["N", "8j", 0.1234, 0.1226, 0.2502], ["H", "8j", 0.0913, 0.1328, 0.3788], ["H", "8j", 0.119, 0.2859, 0.206], ["H", "8j", 0.1433, 0.2122, -0.0107], ["H", "8j", 0.2368, 0.1114, 0.3484]], "relaxed_in": "r²SCAN+rVV10", "starting_structure": "a measured one from the Crystallography Open Database"}, "values": {"electron_mass_mₑ": 0.46, "electron_masses_by_direction_mₑ": {"along c": 0.17, "along b": 2.5, "normal to the bc plane": 8.3}, "electron_density_of_states_mass_mₑ": 1.4, "effective_density_of_conduction_states_at_300_K_per_cm3": 3.9e+19, "conduction_bottom_at": "Γ", "distance_to_the_next_conduction_band_eV": 1.13, "hole_mass_mₑ": 0.48, "hole_masses_by_direction_mₑ": {"along c": 0.16, "normal to the bc plane": 9.9, "along b": 33}, "hole_density_of_states_mass_mₑ": 2.4, "effective_density_of_valence_states_at_300_K_per_cm3": 9.4e+19, "valence_top_at": "Γ", "distance_to_the_next_valence_band_eV": 0.32}, "ground_state": {"method": "r²SCAN+rVV10", "program": "dft", "energy_above_hull_meV_per_atom": 156, "magnetic_order": "none"}, "notes_on_the_results": {"notes": ["The remaining notes are on the crystal's structure and ground state.", "Its volume ends 7% smaller than in the measured structure from which it began. The calculation leaves out thermal and zero-point expansion."]}, "run_times": {"this_property": ["r²SCAN+rVV10 single point with band energies, 6 runs (35 atoms, 24 k-points): from 13 s (bands at 51 k-points) to 25 s (bands at 320 k-points) on 16 vCPUs (AMD EPYC), summing to 2.0 min.", "BoltzTraP2, band interpolation and Boltzmann transport (35 atoms, 3 bands, 681 irreducible k-points): 26 s on 4 vCPUs (Intel Xeon).", "Together these used 34 vCPU-minutes."]}}